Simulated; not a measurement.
{"formula": "La4IrAu2", "space_group": "C2/m", "property": "Mössbauer parameters", "of": {"nucleus": "197Au"}, "method": {"name": "r²SCAN", "program": "dft", "known_error": "Those of linear gold(I) were 11 to 38% too small, and those of square-planar gold(III) up to 1.9 mm/s off, most of all where the measured one is near zero. These runs use the DFT code's usual PAW data, as the ground state did."}, "notes": ["The hyperfine field rests on the calculated magnetic order, leaves out its orbital and dipolar parts, which can be as large, and isn't given as a value. It has hardly been tested at this nucleus, and may be several times off.", "Spin–orbit coupling is left out, which can move the gradients at and beside Ir and Au. In our tests it moved some heavy elements' by next to nothing, and Bi's in Bi₂Se₃ by over half.", "The line was fitted to shifts from −1.47 to +2.45 mm/s, so one outside that range may be further off."], "caution": "The crystal's structure or ground state is in some doubt; see the notes after the results.", "structure": {"cell": {"a": 14.771, "b": 4.589, "c": 6.412, "beta": 100.04}, "sites": [["La", "4i", 0.1575, 0, 0.3136], ["La", "4i", 0.4178, 0, 0.1911], ["Ir", "2a", 0, 0, 0], ["Au", "4i", 0.2302, 0, 0.8415]], "relaxed_in": "r²SCAN", "starting_structure": "a calculated one from the Alexandria database"}, "values": {"sites": {"Au": {"isomer_shift_mm_per_s": null, "quadrupole_splitting_mm_per_s": 2.85, "Vzz_1e21_V_per_m2": 25.6, "asymmetry": 0.54, "Vzz_axis": "at 88° to its shortest bond (to Au)", "contact_hyperfine_field_T": null}}}, "ground_state": {"method": "r²SCAN", "program": "dft", "energy_above_hull_meV_per_atom": 60, "magnetic_order": "ferromagnetic", "kind_of_order_is_decided_in_this_method": false}, "notes_on_the_results": {"notes": ["The parameters are for atoms at rest. Velocities are for the γ ray of 77.3 keV. The splitting has the sign of eQVzz, for the ground level's tabulated quadrupole moment Q of +547 mb (Stone, IAEA, INDC(NDS)-0833, 2021).", "At Au the isomer shift comes out as +7.06 mm/s.", "At Au the calculation gives a contact hyperfine field of +10.2 T, counted as positive along the crystal's net spin moment.", "By Löwdin's projections in the DFT code, Au's d orbitals hold 9.58 electrons, and dxy + dx²−y² − (dxz + dyz)/2 − dz² is 0.00, with z along the axis of Vzz. These counts move charge from anions to cations, so they compare only between sites with like neighbours, and to about 0.03 electron. A positive imbalance makes Vzz more positive, but uneven p orbitals, which aren't counted, often outweigh it.", "The isomer shift is against a source in Pt, from the density at the nucleus by a straight line that is fitted to the measured shifts of 12 sites. It misses those by nearly a fifth of their range, so the shift isn't given as a value.", "The remaining notes are on the crystal's structure and ground state.", "The magnetic order is undecided, since the lowest states are too close to rank with confidence. DFT often gives a metal weak moments that the real one lacks, so this one's may not be real."]}, "run_times": {"this_property": ["r²SCAN single point with electric field gradients (7 atoms, 1,920 k-points, spin-polarised): 6.3 min on 16 vCPUs (Intel Xeon).", "r²SCAN single point with electric field gradients on a coarser k-mesh as a check (7 atoms, 960 k-points, spin-polarised): 2.1 min on 16 vCPUs (Intel Xeon).", "r²SCAN single point (7 atoms, 480 k-points, spin-polarised): 68 s on 16 vCPUs (AMD EPYC).", "Together these used 2.5 vCPU-hours."]}}